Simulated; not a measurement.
{"formula": "LiZr2(AsO4)3", "space_group": "R-3c", "property": "surface energy and band edges", "of": {"face": "(0 1 -1 2)", "termination": "half a plane of Li, with O at 0.17 Å beneath it as cut"}, "method": {"name": "r²SCAN on a slab, with HSE06 for the band edges that are marked so", "program": "dft", "known_error": "In our tests on ten faces, ionisation energies were on average 0.4 eV off in HSE06 and 0.8 in r²SCAN, and up to 1.1 and 1.7 too low (MgO), and seven faces' affinities 0.3 and 0.4 eV off on average, and up to 0.9 and 1.2; the surface energy is untested."}, "notes": ["The band edges are the crystal's own, and leave out the face's states in the gap.", "The cut leaves half of one plane on each side, and a face that ends in a whole plane can have very different values.", "The cut breaks 7.2 Li–O (2.33 Å) and 4.8 Zr–O (2.12 Å) bonds per nm², for the two new faces together.", "The slab is bare and stoichiometric. A learned potential (PET-OMat) chose its cut and starting positions, from which r²SCAN relaxed it, with its middle held. A reconstruction may have been missed.", "The remaining notes are on the crystal's structure and ground state.", "A real form can lie above another if it is made at high pressure or temperature. DFT can also misrank two forms, as r²SCAN puts rutile above anatase, and hcp Co above bcc.", "The gap in r²SCAN is typically 20 to 30% too narrow, by our tests."], "caution": "Some of these results are doubtful; see the notes after them.", "structure": {"cell": {"a": 9.205, "c": 22.167}, "sites": [["Li", "6b", 0, 0, 0], ["Zr", "12c", 0, 0, 0.1404], ["As", "18e", 0.2947, 0, 0.25], ["O", "36f", 0.0038, 0.1902, 0.3113], ["O", "36f", 0.0186, 0.1809, 0.9229]], "relaxed_in": "r²SCAN", "starting_structure": "a calculated one from the Materials Project", "slab": {"atoms": 108, "thickness_A": 19.4, "surface_cell": {"a": 9.1, "b": 9.21, "gamma": 90.0}}}, "values": {"surface_energy_J_per_m2": 0.63, "ionisation_energy_eV": 8.41, "electron_affinity_eV": 3.78, "ionisation_energy_hse06_eV": 9.3, "electron_affinity_hse06_eV": 3.43, "gap_at_face_eV": 3.7, "filled_surface_states_above_valence_top_eV": 0.92, "tensile_surface_stress_averaged_over_directions_N_per_m": 0.5, "outer_atoms_move_out_from_slab_middle_A": {"Li": -0.88}}, "ground_state": {"method": "r²SCAN", "program": "dft", "energy_above_hull_meV_per_atom": 16, "magnetic_order": "none"}, "notes_on_the_results": {"notes": ["Relaxing moves Li atoms by up to 1.1 Å, so the values are of a face that has rearranged, and may no longer end as it was cut.", "The surface stress isn't converged with thickness: a thinner slab gives 0.8 N/m.", "The remaining notes are on the crystal's structure and ground state.", "The crystal lies 16 meV per atom above another structure of this formula, one from the Materials Project in space group P2_1/c."]}, "run_times": {"this_property": ["The learned potential PET-OMat, first guess at the structure, which DFT may not use (36 atoms): 13 s on 4 vCPUs (Intel Xeon).", "The learned potential PET-OMat, screening and relaxations of candidate slabs, 6 runs: from 10 s (at most 128 atoms) to 14 min (at most 200 atoms, 6 faces) on 16 vCPUs, summing to 40 min.", "r²SCAN relaxation in a fixed cell, 5 runs (4 k-points, cell with vacuum): from 30 s (72 atoms, 7 steps) to 5.6 min (180 atoms, 11 steps) on 16 vCPUs, summing to 11 min.", "r²SCAN single point, 12 runs: from 11 s (72 atoms, 4 k-points, cell with vacuum) to 2.5 min (216 atoms, 4 k-points, cell with vacuum) on 16 vCPUs, summing to 12 min.", "r²SCAN single point, 3 runs (36 atoms, 36 k-points): 27 to 41 s each on 4 vCPUs (AMD EPYC), summing to 95 s.", "r²SCAN single point with band energies, 2 runs (bands at 12 k-points, cell with vacuum): 2.0 min (108 atoms, 9 k-points) and 3.0 min (180 atoms, 6 k-points) on 16 vCPUs (AMD EPYC).", "r²SCAN single point with band energies, 2 runs (36 atoms, bands at 1 k-point): 14 s (2×2×2 k-mesh) and 14 s (16 k-points) on 4 vCPUs (AMD EPYC).", "HSE06 single point, 3 runs: from 15 s (36 atoms, 2×2×2 k-mesh) to 2.0 min (108 atoms, 2 k-points, cell with vacuum) on 16 vCPUs (AMD EPYC), summing to 3.9 min.", "Together these used 19 vCPU-hours.", "These runs were for 4 cuts of its faces together."]}}